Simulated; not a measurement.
{"formula": "Ba2In2Se5", "space_group": "Pbca", "property": "the band gap in LAK, TASK, mTASK or HLE17, semilocal stand-ins for a hybrid", "method": {"name": "a meta-GGA made for gaps, starting from the crystal as relaxed in r²SCAN+rVV10", "program": "VASP 6.6.1", "settings": {"functional": "HLE17"}, "run_in": "HLE17", "in_general": "Each meta-GGA is self-consistent on the ground state's structure and magnetic order, without spin–orbit coupling. Against measured gaps, our mean signed errors for s–p semiconductors and for insulators over 4.5 eV were: TASK +0.1 and −0.5 eV, mTASK +0.4 and +0.5, LAK −0.2 and −2.4, HLE17 −0.3 and −1.7, and r²SCAN −0.6 and −2.5. All were low for oxides with empty d shells, and TASK averaged −0.7 in oxides and fluorides. VASP gives the levels, and our own scripts find the band edges. Any check in GPAW calls Libxc through a wrapper of our own for LAK and HLE17, and makes some of its PAW files afresh.", "caveats": ["HLE17's authors scaled its exchange and correlation empirically, partly to match semiconductors' measured band gaps, and this crystal may have been among those used."]}, "values": {"band_gap_in_HLE17_in_eV": 1.97, "excess_of_the_least_direct_gap_over_the_band_gap_in_HLE17_in_eV": 0}, "structure": {"cell": {"a": 12.254, "b": 13.684, "c": 13.19}, "sites": [["Ba", "8c", 0.0053, 0.1916, 0.0306], ["Ba", "8c", 0.2495, 0.6902, 0.7452], ["In", "8c", 0.0604, 0.5512, 0.1942], ["In", "8c", 0.2285, 0.0272, 0.465], ["Se", "8c", 0.002, 0.7268, 0.2162], ["Se", "8c", 0.0676, 0.5743, 0.8935], ["Se", "8c", 0.0888, 0.0262, 0.8758], ["Se", "8c", 0.2326, 0.0434, 0.146], ["Se", "8c", 0.2419, 0.212, 0.4879]], "relaxed_in": "r²SCAN+rVV10", "starting_structure": "a measured one from the Crystallography Open Database"}, "notes_on_the_results": {"notes": ["Band gap in HLE17, by VASP, on the structure that r²SCAN+rVV10 gave: 1.97 eV, direct, at Γ.", "Band gap in r²SCAN+rVV10 itself, by our DFT code in the ground state: 1.91 eV, direct, at Γ."]}, "run_times": {"this_calculation": ["VASP, HLE17 ground state and band-edge search (72 atoms, 4 k-points): 3.1 h on 60 vCPUs (Intel Xeon)."]}}